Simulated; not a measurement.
{"formula": "V6Ga2C", "space_group": "I4/mmm", "property": "Bader charges", "method": {"name": "r²SCAN, with Bader's analysis of the density", "program": "our DFT code", "known_error": "In our tests on over 100 crystals, our DFT code's and VASP's mean charges of an element differed by 0.01 e in the median, and by about 0.3 e at most, in perchlorates, where our DFT code's match a calculation with all the electrons."}, "notes": ["Sites are numbered by element in the order of the structure's list, and are given only where an element's atoms differ by 0.05 e or more.", "A Bader charge is not an oxidation state: in a salt it's usually smaller, and in an alloy it also counts how the atoms share the space.", "Our own script averages the atoms' charges, and gives any maximum of the density on a bond between two like atoms of a non-metal or metalloid to those atoms.", "Electrons between the atoms, as in an electride, count as an atom's unless the density has a maximum there."], "caution": "The crystal's structure or ground state is in some doubt; see the notes after the results.", "structure": {"cell": {"a": 5.741, "c": 6.994}, "sites": [["V", "4e", 0, 0, 0.2824], ["V", "8h", 0.2516, 0.2516, 0], ["Ga", "4d", 0, 0.5, 0.25], ["C", "2a", 0, 0, 0]], "relaxed_in": "r²SCAN", "starting_structure": "a calculated one from the Alexandria database"}, "values": {"mean_charges_e": {"V": 0.63, "Ga": -0.9, "C": -1.97}, "charges_of_unlike_sites_e": {"V1": 0.54, "V2": 0.67}, "mean_basin_volumes_Å3": {"V": 11.5, "Ga": 17.5, "C": 11.1}}, "ground_state": {"method": "r²SCAN", "program": "our DFT code", "energy_above_hull_meV_per_atom": 61, "magnetic_order": "antiferromagnetic"}, "notes_on_the_results": {"notes": ["The remaining notes are on the crystal's structure and ground state.", "The crystal's relaxation began in space group Immm with 9 atoms in the primitive cell, and ended within 0.03 Å of the higher symmetry of space group I4/mmm.", "DFT often gives a metal weak moments that the real one lacks, so this one's may not be real."]}, "run_times": {"this_property": ["Our DFT code, r²SCAN single point with Bader charges (9 atoms, 9×9×9 k-mesh, spin-polarised): 50 s on 16 vCPUs (AMD EPYC)."]}}